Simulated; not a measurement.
{"formula": "MoPt2Si3", "space_group": "Pmc2_1", "property": "optical response and colour of a metal", "method": {"name": "r²SCAN", "program": "dft", "known_error": "In our tests on 21 metals, its reflectance near 633 nm missed the measured one by 4 percentage points in the median, but by 19 to 28 in copper, TiN and AuAl₂, and in an earlier test by 38 in VN."}, "notes": ["The spectrum is that of independent particles, without local fields or spin–orbit coupling. The free electrons' damping isn't calculated, but taken as 0.1 eV. The transitions between bands are smeared by 0.1 eV, and their lifetimes, which would smooth peaks and dips, are left out.", "A reflectance is a flat surface's at normal incidence, and the colour is that of its mirror reflection in daylight. They and ε are means over polarisations. The film is free-standing and has that mean ε, and the sunlight is AM1.5G. The sphere is far smaller than the wavelength, and a value for a range is a mean over photon energy. The dip is the lowest clear local minimum from 390 to 750 nm, and its place is only rough.", "The lowest plasmon is taken as the first energy at which ε₁ rises through zero with an ε₂ under 2, or under 5 if that zero is sharp. The strongest peak of energy loss can lie far higher. Over 8 eV ε₁ often grazes zero, so the plasmon can be many eV wide, and another zero could have counted. Its energy hasn't been tested against measurement."], "structure": {"cell": {"a": 3.486, "b": 9.205, "c": 5.501}, "sites": [["Mo", "2a", 0, 0.1051, 0], ["Pt", "2a", 0, 0.2148, 0.4988], ["Pt", "2b", 0.5, 0.4705, 0.5001], ["Si", "2a", 0, 0.3729, 0.1553], ["Si", "2b", 0.5, 0.0649, 0.3277], ["Si", "2b", 0.5, 0.2783, 0.816]], "relaxed_in": "r²SCAN", "starting_structure": "a measured one from the Crystallography Open Database"}, "values": {"unscreened_plasma_energy_of_free_electrons_eV": 3.61, "least_unscreened_plasma_energy_over_polarisations_eV": 2.54, "polarisation_of_plasmon_and_onset": "along a", "lowest_plasmon_eV": 21.08, "interband_onset_eV": null, "reflectance_percent": {"450 nm": 44, "550 nm": 44, "633 nm": 47, "650 nm": 47}, "permittivity_at_633_nm": {"ε1": 13, "ε2": 18}, "dip_in_reflectance": {"wavelength_nm": 510, "reflectance_percent": 43}, "interband_ε2": {"0.5 eV": 20, "0.75 eV": 8.8, "1 eV": 7.4, "1.25 eV": 7.8, "1.5 eV": 12, "2 eV": 18, "3 eV": 16, "5 eV": 15}, "colour_CIELAB": {"L*": 72, "a*": 3, "b*": 0, "C*": 3}, "sunlight_absorbed_by_an_opaque_piece_percent": 55, "daylight_through_a_10_nm_film_percent": 27, "width_of_hyperbolic_range_eV": 0.09, "absorption_of_a_small_sphere_in_water_um2_per_um3": {"400 to 700 nm": 8.5, "700 to 1350 nm": 4.5}, "mean_interband_ε2_from_800_to_2500_nm": 9.6}, "ground_state": {"method": "r²SCAN", "program": "dft", "energy_above_hull_meV_per_atom": 0, "magnetic_order": "none"}, "notes_on_the_results": {"notes": ["The free electrons' plasma energy is 3.61 eV (4.2 along a, 2.5 along b and 3.9 along c). The plasmon is given for light polarised along a, where the crystal conducts best. That polarisation's ε₁ first rises through zero at 1.05 eV, but with an ε₂ of 8.2 that is too damped to count as a plasmon. The lowest zero that is sharp, or has little loss, is the plasmon at 21.08 eV.", "Up to 8 eV, the mean ε₂ of the transitions between bands has local peaks of 18 at 2.0 eV and 17 at 3.6 eV. For light polarised along a, the ε₂ of the transitions between bands is already over 1 at 0.3 eV, the lowest energy that is looked at, so no onset is given. A clear window, in which it stays under 1 just above the plasmon, is looked for only where the plasmon lies under 5 eV.", "At 633 nm, depending on the polarisation, it reflects 42% along a, 52% along b and 46% along c, a contrast of 10 points.", "Between 0.5 and 5 eV, a small sphere of it in water absorbs with its most prominent peak at 0.96 eV, where its cross-section for each volume is 7.7 μm² per μm³ and ε is −3.9 + 9.3i for the polarisation that absorbs most. By 5 eV that cross-section has risen further, to 33. The sphere's plasmon needs ε₁ near −3.5 and a small ε₂.", "From 0.73 eV to 0.82 eV the crystal is hyperbolic: ε₁ is negative for one polarisation and positive for another, and in both larger in size than ε₂. The loss matters least at 0.77 eV, where ε is −16 + 13i along a, 13 + 11i along b and −8.1 + 9.8i along c. Its lower end is set by the positive ε₁, where ε is 11 + 11i along b. Its upper end is set by the negative ε₁, where ε is −11 + 12i along a."]}, "run_times": {"this_property": ["r²SCAN single point with independent-particle optics (12 atoms, 352 k-points, 85 empty bands): 50 min on 4 vCPUs (AMD EPYC)."]}}